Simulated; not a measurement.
{"formula": "Ti2NbAu", "space_group": "P4/mmm", "property": "Bader charges", "method": {"name": "r²SCAN, with Bader's analysis of the density", "program": "our DFT code", "known_error": "In our tests on over 100 crystals, our DFT code's and VASP's mean charges of an element differed by 0.01 e in the median, and by about 0.3 e at most, in perchlorates, where our DFT code's match a calculation with all the electrons."}, "notes": ["A Bader charge is not an oxidation state: in a salt it's usually smaller, and in an alloy it also counts how the atoms share the space.", "Our own script averages the atoms' charges, and gives any maximum of the density on a bond between two like atoms of a non-metal or metalloid to those atoms.", "Electrons between the atoms, as in an electride, count as an atom's unless the density has a maximum there.", "The values leave out spin–orbit coupling."], "caution": "The crystal's structure or ground state is in some doubt; see the notes after the results.", "values": {"mean_charges_e": {"Ti": 1.12, "Nb": -0.31, "Au": -1.92}, "mean_basin_volumes_Å3": {"Ti": 11.2, "Nb": 19.8, "Au": 24.7}}, "structure": {"cell": {"a": 4.471, "c": 3.347}, "sites": [["Ti", "2e", 0, 0.5, 0.5], ["Nb", "1a", 0, 0, 0], ["Au", "1c", 0.5, 0.5, 0]], "relaxed_in": "r²SCAN", "starting_structure": "a calculated one from the Alexandria database"}, "ground_state": {"method": "r²SCAN", "program": "our DFT code", "energy_above_hull_meV_per_atom": 80, "magnetic_order": "none"}, "notes_on_the_results": {"notes": ["The remaining notes are on the crystal's structure and ground state.", "The crystal lies 80 meV per atom above another structure of this formula, one from our own calculations in space group Ama2."]}, "run_times": {"this_property": ["Our DFT code, r²SCAN single point with Bader charges (4 atoms, 3,146 k-points): 15 s on 4 vCPUs (AMD EPYC)."]}}